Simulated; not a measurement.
{"formula": "Ca3Mg2Cu2Sb4", "space_group": "P-3m1", "property": "spin–orbit splittings at the band edges", "method": {"name": "r²SCAN with spin–orbit coupling", "program": "dft", "known_error": "In our tests on 11 semiconductors with no atom heavier than tellurium, r²SCAN's split-off energies were typically 5% under the measured ones (in Carrier and Wei, arXiv:cond-mat/0403409), while its gaps are usually too narrow, and its spin splittings have had only one test against measurement (Sakano et al., arXiv:1205.3005)."}, "notes": ["The bands, and so the gap, were made self-consistent with spin–orbit coupling, with no atom moved.", "The crystal has an inversion, which with time reversal keeps every level twofold, so no band's spins are split.", "The remaining notes are on the crystal's structure and ground state.", "With spin–orbit coupling a gap in r²SCAN+rVV10 is usually too narrow, so it needn't be nearer the real one than the gap without."], "caution": "The crystal's structure or ground state is in some doubt; see the notes after the results.", "values": {"r²SCAN_gap_without_the_coupling_eV": 0.34, "r²SCAN_gap_with_the_coupling_eV": 0.2, "valence_top_at": "Γ", "conduction_bottom_at": "M", "valence_spin_splitting_meV": 0, "valence_spin_splitting_coefficient_α_eV_Å": 0, "conduction_spin_splitting_meV": 0, "conduction_spin_splitting_coefficient_α_eV_Å": 0}, "structure": {"cell": {"a": 4.508, "c": 15.697}, "sites": [["Ca", "1a", 0, 0, 0], ["Ca", "2c", 0, 0, 0.2564], ["Mg", "2d", "1/3", "2/3", 0.4381], ["Cu", "2d", "1/3", "2/3", 0.8702], ["Sb", "2d", "1/3", "2/3", 0.1278], ["Sb", "2d", "1/3", "2/3", 0.6244]], "relaxed_in": "r²SCAN+rVV10", "starting_structure": "a calculated one from the Alexandria database"}, "ground_state": {"method": "r²SCAN+rVV10", "program": "dft", "energy_above_hull_meV_per_atom": 13, "magnetic_order": "none"}, "notes_on_the_results": {"notes": ["Without the coupling, neither edge is a threefold level that lies clear of the other bands, so no split-off energy is given.", "The remaining notes are on the crystal's structure and ground state.", "In r²SCAN+rVV10, a gap as narrow as this crystal's is often half the real one, or less."]}, "run_times": {"this_property": ["r²SCAN single point, 2 runs (11 atoms): 8 s (36 k-points) and 13 s (192 k-points) on 4 vCPUs (AMD EPYC).", "r²SCAN single point with band energies (11 atoms, 98 k-points, bands at 69 k-points): 10 s on 16 vCPUs (AMD EPYC).", "r²SCAN single point with band energies (11 atoms, 98 k-points, bands at 11 k-points): 14 s on 4 vCPUs (AMD EPYC).", "r²SCAN+SOC single point with band energies (11 atoms, 72 k-points, with a search for the band edges over many further k-points): 13 s on 16 vCPUs (AMD EPYC).", "Together these used 8.5 vCPU-minutes."]}}